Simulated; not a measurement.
{"formula": "Hf2ON2", "space_group": "P2/c", "property": "band gap", "method": {"name": "HSE06, without phonons or spin–orbit coupling, but for the values that name the coupling", "program": "dft", "known_error": "In our tests on 150 semiconductors to which it gave 1 to 4 eV, HSE06 missed the measured gap by 0.3 eV on average, and was up to about 1 eV too narrow in ionic ones."}, "notes": ["HSE06's band edges were sought on its k-mesh, at points where the ground state's bands lie at or near their edges, and where its own levels pointed to a narrower gap. So a place that symmetry doesn't fix is usually taken from those bands, and is only rough.", "The change that spin–orbit coupling makes to the gap is from HSE06 made self-consistent with it.", "Coordinates of k are in the reciprocal axes of the conventional cell."], "structure": {"cell": {"a": 5.797, "b": 5.474, "c": 7.904, "beta": 94.74}, "sites": [["Hf", "4g", 0.2115, 0.0117, 0.1453], ["Hf", "4g", 0.2787, 0.4999, 0.8569], ["O", "4g", 0.3502, 0.3476, 0.6015], ["N", "2e", 0, 0.307, 0.25], ["N", "2f", 0.5, 0.2144, 0.25], ["N", "4g", 0.1528, 0.1526, 0.9003]], "relaxed_in": "r²SCAN", "starting_structure": "a calculated one from the Materials Project"}, "values": {"band_gap_eV": 3.2, "gap_type": "indirect, but nearly direct", "valence_top_at": "near k = (0.18, 0.02, −0.29)", "conduction_bottom_at": "near k = (0.24, 0.29, −0.43)", "least_direct_gap_eV": 3.23, "least_direct_gap_at": "zone-boundary point k = (0, 0.5, 0)", "band_gap_with_spin_orbit_eV": 3.2, "gap_type_with_spin_orbit": "indirect", "least_direct_gap_with_spin_orbit_eV": 3.24}, "ground_state": {"method": "r²SCAN", "program": "dft", "energy_above_hull_meV_per_atom": 96, "band_gap_eV": 2.47, "band_gap_with_spin_orbit_eV": 2.47, "magnetic_order": "none"}, "notes_on_the_results": {"notes": ["The remaining notes are on the crystal's structure and ground state.", "The crystal lies 96 meV per atom above another structure of this formula, one from the Materials Project in space group P1."]}, "run_times": {"this_property": ["HSE06 single point with band energies, 2 runs (20 atoms): 23 s (48 k-points, bands at 8 k-points) and 37 s (18 k-points, bands at 4 k-points) on 16 vCPUs.", "HSE06+SOC single point with band energies (20 atoms, 18 k-points, bands at 4 k-points): 2.5 min on 32 vCPUs (Intel Xeon).", "Together these used 97 vCPU-minutes."]}}